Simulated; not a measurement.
{"film": "amorphous In–Zn oxide (In:Zn = 2:1)", "defect": "a doubly ionised oxygen vacancy", "series": "Oxygen vacancies in whole cells of amorphous In–Ga–Zn oxides, from film to film", "method": "Plane-wave PAW DFT in our DFT code, at the one k-point (¼, ¼, ¼) and at the film's own fixed lattice. r²SCAN found the structures, with the middle of a smooth cutoff at 330 eV in the searches and then at 540 eV. HSE06, DD-PBE0 and HISS are single points at those structures, at 510 eV. DD-PBE0 has 1/ε∞ = 0.246 of exact exchange, by the film's calculated ε∞, and HISS is a double range-separated hybrid. An even number of electrons was relaxed without spin, and then tested for a lower magnetic state in r²SCAN, but not in the hybrids. \"HSE06, relaxed\" has each structure converged again in HSE06. The search alone was at the k-point (½, ½, ½). A site is named by the metals about its O in the perfect film. A vacancy's site is the O's place that is left over when all O are matched to those by the least movement. The vacancy was relaxed at every O, and again with each near O halfway into it. Further starts came from a learned potential, which relaxed nine hard shakes at every O, and annealed the 16 lowest sites for 16 ps at up to 900 K. The neutral vacancy was relaxed at every O and about the lowest ionised forms, with metals drawn together, but had no anneal of its own, which may raise the level. A neutral form counts only if it keeps its electrons, though one that gives them to the conduction band may lie lower. A minimum or a hop wasn't kept if its atoms that move over 0.5 Å (16 or more, for a neutral form) form a chain across the cell, and so join their own images. A glass can relax for good when it's disturbed. So at low or limiting minima the defect was undone and the film relaxed, and any gain of over 0.05 eV was added back there, and at each minimum that is nearer to that film than to the first. That test can miss a gain, so a low site may still owe some of its depth to one. It can also find a gain that a form hadn't taken, which puts that form too high. A vacancy's O was put back in its own place and in other holes, 24 of them for the lowest sites. A minimum's chain across the cell was counted from the first film. But once the search had ended, up to two refused minima of charge +2 were tested further, if they lay over 0.05 eV under the lowest and had no chain as counted from a film that had relaxed for good. Each was kept if it stayed that low after more tests for a gain, and also after allowing for its change against plain vacancies in a cell four times as large. A gain that those tests found was also added back at any kept minimum that is nearer to its film than to every earlier one. The table's energies are r²SCAN single points at 540 eV on the search's structures. An O's lowest minimum may also be one that the search for hops came upon, and the low sites were searched hardest. The cell's lowest were relaxed again at 540 eV. A linear fit of ours, of the hybrids' energies to interatomic distances, then picked any further minima of charge +2 that a hybrid might put under the lowest, and up to three of those were converged too. One was passed over if it lay in another relaxed film, or if its own or a neighbour's undoing showed a gain in r²SCAN, or by that fit one of over half its depth in a hybrid. No value is the fit's. A formation energy has the Fermi level at the same method's conduction edge, with the atoms at rest, counts O from ½O₂ and H from ½H₂, and has Kumagai and Oba's correction for a charge's images, as the mean over the cell's converged structures at that charge. The level is the Fermi level at which the lowest forms that were found at the two charges tie, wherever they lie in the cell. It's counted from that edge, so one in the gap is negative. Lengths, charges and harmonic wavenumbers are r²SCAN's. In, Ga and Zn count as bonded to O within 2.65, 2.35 and 2.5 Å, and to H within 2.45, 2.2 and 2.25. A bond to O is broken or made if it passes that by 0.15 Å on both sides.", "film's_making": "The film is modelled by 8 cubic, periodic and stoichiometric cells of 168 atoms, with no surface and no hydrogen of their own. A learned potential cooled each from a melt, at 30 K/ps from 1,900 to 700 K, at no pressure. Most compositions were cooled more slowly, but those like this one then tend to crystallise. r²SCAN relaxed the cells to zero pressure, though a cube keeps a shear stress of about 1 GPa, and aged them: it put a vacancy (neutral, and +2) or a proton at each O, or a hydride beside each metal atom, relaxed, undid that and relaxed again, and kept any form that was over 0.04 eV lower with no O–O or metal–metal bond. A wider search can still find lower ones. A sputtered or ALD film isn't made so, and its structure may differ.", "known_errors": "In six cells of different compositions, r²SCAN's search for the ionised vacancy went on with more starts at every O, about 65% more hops and a longer anneal at 1,000 K, which lowered the lowest site in two, by 0.05 and 0.15 eV (2 and 10% of the long-range barrier). None of those cells was of lowered density. A minimum that is nearer to several relaxed films than to the first takes the greatest of their gains, which may be too much. At the search's own sites every method takes r²SCAN's gain, which the lowest has in about a third of the cells. Some of a site's depth in a hybrid may be a gain of the film's that r²SCAN lacks. The remaining tests were of defects at single sites in such films. Forms in five compositions were relaxed again in cells eight times as large, in r²SCAN at the lower cutoff and with no new search. Some bare vacancies then gave their electrons to the band, and fell by 0.4 to 1.5 eV (30% of r²SCAN's gap or more), so the small cell can hold forms that a film wouldn't. They were all three neutral ones whose filled level lay within 0.3 eV of the conduction edge, three of 13 from there to 0.7, and seven of nine at +1 within 0.6, but none of 13 deeper forms. With electrons kept at the defect, 39 levels moved by 0.05 eV (root mean square; 4% of that gap), and 81 formation energies by 0.06, but 20 others, in which more than five atoms move over 0.5 Å, by 0.18 (15%). At the same structures, 16 r²SCAN levels differed in VASP by 0.04 eV, and 40 formation energies by 0.07 (root mean squares; 3 and 5% of the gap). From each method's conduction edge, 29 levels lay on average 0.57 eV higher in r²SCAN than in the RPA with G₀W₀'s edge, and 0.40 higher in HSE06 (19 and 14% of G₀W₀'s gap). DD-PBE0's and HISS's differed from the RPA's by 2 and 5% of it (root mean squares), though their gaps are 17% wider.", "lab_check": "We found no measured thermodynamic level or formation energy of this defect in an amorphous film, so those and their trends with composition are unchecked. In crystalline ZnO, each method makes the vacancy deep, with no stable +1 charge, as is observed. Its filled level's depth there was 32% (1.0 eV) less than its absorption peak's energy in HSE06, which misses our bar of 0.8 eV, and 9 to 11% less in DD-PBE0 and HISS. With no bar set, 53 neutral vacancies' filled levels in amorphous InGaZnO₄ were compared with the mean optical depths of states in two sorts of transistor, which were put down to vacancies only by comparison with DFT. On average HSE06's were 17 and 31% too shallow, DD-PBE0's 36 and 13% too deep, and HISS's within 15%. HSE06's gap of amorphous InGaZnO₄ is 21% under measured ones, and DD-PBE0's and HISS's are 8 to 9% over.", "cell": {"name": "cell 3", "atoms": "In48 Zn24 O96", "side_Å": 13.03, "film's_density_g/cm³": 6.48, "defects_per_cm³": "5e+20"}, "table_in_r²SCAN": {"columns": "the O that was taken out and its metals; after a plain relaxation, the O whose place is vacant, the furthest move of an atom in Å and the energy; and the energy of the lowest minimum that was found with the first O's place vacant. Energies are in eV, over the table's lowest.", "rows": ["72 InZn3 72 0.7 1.54 1.27", "73 In2Zn 73 1.2 1.85 1.37", "74 In2Zn3 74 0.4 0.62 0.60", "75 In3 75 1.3 1.01 0.81", "76 Zn4 76 1.1 1.23 1.07", "77 In4 147 2.4 0.28 none", "78 In2Zn2 78 1.1 2.18 1.58", "79 In4 79 1.2 1.33 1.33", "80 Zn4 80 0.9 2.36 2.21", "81 In2Zn 81 0.6 1.65 1.12", "82 In2Zn 82 1.2 0.61 0.21", "83 In2Zn2 83 1.4 1.40 1.40", "84 In2Zn2 84 0.6 1.74 1.74", "85 InZn3 85 0.5 1.71 1.31", "86 In4 86 0.6 1.66 1.66", "87 In4 87 0.8 1.27 1.19", "88 In3 88 0.7 1.45 1.45", "89 In3Zn 89 1.0 0.68 0.43", "90 InZn2 90 0.7 1.01 0.94", "91 In2Zn2 91 1.0 0.77 0.77", "92 In3Zn 92 0.6 1.93 1.80", "93 In3Zn 93 0.9 1.39 1.39", "94 In2Zn 94 1.4 1.38 1.18", "95 In3 95 1.0 1.23 1.23", "96 In3Zn 96 0.5 1.31 1.31", "97 In3Zn 97 0.4 1.40 1.35", "98 In3Zn 98 0.8 0.61 0.53", "99 In3Zn 99 0.6 0.94 0.73", "100 In3Zn 100 0.6 1.22 0.89", "101 In4 101 0.5 1.98 1.90", "102 In2Zn2 102 0.7 1.62 1.62", "103 In3Zn 103 1.0 0.50 0.42", "104 In4 104 1.4 0.86 0.84", "105 In4 105 0.9 1.41 0.97", "106 In3 106 0.8 1.27 1.27", "107 In3 107 0.9 1.07 0.68", "108 In2Zn 108 1.4 1.16 0.77", "109 In4 109 0.9 1.33 1.33", "110 In4 110 0.6 2.53 2.33", "111 In3Zn 111 0.3 1.06 0.93", "112 In3Zn 112 1.4 1.63 1.61", "113 In4 113 0.5 1.08 0.87", "114 In2Zn2 114 0.6 1.51 1.51", "115 In3Zn 115 1.0 1.81 1.81", "116 In2Zn2 116 0.8 1.76 0.92", "117 In2Zn2 117 0.9 1.66 1.66", "118 In2Zn2 74 2.8 0.92 1.59", "119 In2Zn2 119 0.7 1.80 1.62", "120 In3Zn 128 2.3 1.02 none", "121 In3Zn 121 1.0 0.24 0.03", "122 In3Zn 122 0.4 1.63 1.63", "123 In2Zn 123 0.4 1.77 1.77", "124 In3Zn 124 1.1 1.43 1.09", "125 In2Zn 125 1.4 0.53 0.14", "126 In4 121 2.6 0.24 0.99", "127 In3Zn 127 1.0 2.62 2.50", "128 In3 128 0.4 0.76 0.76", "129 In4 129 0.8 1.46 1.46", "130 InZn3 130 0.9 2.26 2.26", "131 In3Zn 131 0.9 1.43 1.43", "132 In3 132 0.6 0.34 0.07", "133 In3Zn 131 1.5 1.72 1.96", "134 In2Zn 134 0.8 0.24 0.00", "135 Zn4 135 0.5 1.35 1.35", "136 In2Zn 136 1.1 0.78 0.41", "137 In4 78 2.0 2.05 none", "138 In4 128 2.7 0.81 1.93", "139 In3 146 2.8 0.78 none", "140 In3Zn 143 2.2 0.98 1.87", "141 In4 74 2.3 0.62 none", "142 In3Zn 142 1.0 2.16 2.10", "143 In3Zn 143 0.8 1.36 0.98", "144 In3 144 0.7 1.58 1.58", "145 In4 145 0.7 1.49 0.25", "146 In4 146 0.4 0.78 0.48", "147 In3Zn 147 1.2 0.58 0.28", "148 InZn2 148 0.8 1.20 1.19", "149 In3 103 2.2 0.50 1.92", "150 InZn2 150 0.7 2.19 2.19", "151 In3Zn 151 1.1 1.56 1.56", "152 In3Zn 152 0.6 1.01 0.90", "153 In4 153 0.7 1.39 1.39", "155 In3Zn 155 1.2 1.11 0.68", "157 In3 157 0.6 1.75 1.20", "158 In3Zn 158 1.2 1.14 1.00", "159 In3Zn 159 0.8 2.02 2.02", "160 In3Zn 160 1.4 0.83 0.73", "161 In2Zn2 161 0.7 1.37 0.51", "163 In4 163 1.3 0.45 0.32", "164 In2Zn2 164 0.5 2.04 2.04", "165 In4 165 0.6 2.02 1.98", "166 In3Zn 166 0.5 1.55 1.40", "167 In2Zn2 167 0.9 2.27 2.27"], "after_a_plain_relaxation": {"mean_eV": 1.31, "standard_deviation_eV": 0.55, "mean_by_metals_eV": {"In3": "1.07 at 11 sites", "In2Zn": "1.11 at 9 sites", "In4": "1.25 at 20 sites", "In3Zn": "1.30 at 32 sites", "InZn2": "1.47 at 3 sites", "In2Zn2": "1.60 at 14 sites", "Zn4": "1.65 at 3 sites", "InZn3": "1.83 at 3 sites"}}}, "cell's_gap_eV": {"r²SCAN": 0.89, "HSE06": 1.87, "DD-PBE0": 2.52, "HISS": 2.75, "HSE06, relaxed": 1.94}, "lowest_at_charge_+2": [{"site": "O 134 (In2Zn)", "its_metals_in_the_perfect_film_(and_how_many_O_each_has)": "Zn at 1.97 Å (4 O), In at 2.03 Å (5 O), In at 2.04 Å (5 O)", "film's_change": {"furthest_move": "O by 1.33 Å", "move_over_0.5_Å": "6 O, 3 Zn and 2 In", "bonds_broken": "3 In–O and 3 Zn–O", "bonds_made": "4 In–O and 3 Zn–O"}, "formation_energy_eV": {"r²SCAN": 1.09, "DD-PBE0": 1.85, "HISS": 2.38, "HSE06, relaxed": 1.34}, "notes": ["Here or in a minimum beside it the film itself has relaxed for good, for which 0.14 eV, from the search, was added to every method's energy."]}, {"site": "O 121 (In3Zn)", "its_metals_in_the_perfect_film_(and_how_many_O_each_has)": "Zn at 2.03 Å (5 O), In at 2.14 Å (6 O), In at 2.18 Å (6 O), In at 2.38 Å (6 O)", "film's_change": {"furthest_move": "In by 1.12 Å", "move_over_0.5_Å": "4 In, 9 O and 3 Zn", "bonds_broken": "9 In–O and 2 Zn–O", "bonds_made": "8 In–O and 2 Zn–O"}, "atoms_within_3.5_Å_xyz": "O -0.31 -1.55 1.37; O 0.95 1.44 -1.20; In -1.10 1.72 -0.98; Zn 1.39 -0.76 1.63; O 0.04 -1.67 -1.60; In -1.79 -1.69 -0.08; In 1.66 -0.39 -1.86; O -2.59 0.37 0.00; O 2.40 -1.20 0.01; O 1.06 0.78 2.84; O -1.85 0.76 -2.62; O -1.40 2.96 0.68; In -0.44 2.23 2.47", "formation_energy_eV": {"r²SCAN": 1.11}, "notes": ["Here or in a minimum beside it the film itself has relaxed for good, for which 0.10 eV, from the search, was added to every method's energy."]}, {"site": "O 121 (In3Zn)", "its_metals_in_the_perfect_film_(and_how_many_O_each_has)": "Zn at 2.03 Å (5 O), In at 2.14 Å (6 O), In at 2.18 Å (6 O), In at 2.38 Å (6 O)", "film's_change": {"furthest_move": "O by 1.07 Å", "move_over_0.5_Å": "7 O, 1 Zn and 2 In", "bonds_broken": "7 In–O and 2 Zn–O", "bonds_made": "7 In–O and 1 Zn–O"}, "formation_energy_eV": {"r²SCAN": 1.12}, "notes": ["Here or in a minimum beside it the film itself has relaxed for good, for which 0.10 eV, from the search, was added to every method's energy."]}, {"site": "O 134 (In2Zn)", "its_metals_in_the_perfect_film_(and_how_many_O_each_has)": "Zn at 1.97 Å (4 O), In at 2.03 Å (5 O), In at 2.04 Å (5 O)", "film's_change": {"furthest_move": "O by 1.33 Å", "move_over_0.5_Å": "6 O, 2 Zn and 2 In", "bonds_broken": "3 In–O and 2 Zn–O", "bonds_made": "4 In–O and 2 Zn–O"}, "atoms_within_3.5_Å_xyz": "In 2.03 0.06 0.23; In -0.61 -0.39 -1.95; O -2.12 0.39 -0.87; O 1.44 -0.38 -1.80; Zn 0.01 -2.67 0.60; O 1.77 -1.98 0.78; O 1.44 0.20 2.36; O -0.67 -2.56 -1.22; O -1.11 -1.86 1.97; O -0.65 2.95 -0.32; Zn -0.46 -0.31 3.09; O 2.46 1.92 -0.44; O -0.04 1.77 -2.81", "formation_energy_eV": {"r²SCAN": 1.14, "HSE06": 1.35, "DD-PBE0": 1.92, "HISS": 2.48, "HSE06, relaxed": 1.41}, "notes": ["Here or in a minimum beside it the film itself has relaxed for good, for which 0.14 eV, from the search, was added to every method's energy."]}, {"site": "O 125 (In2Zn)", "its_metals_in_the_perfect_film_(and_how_many_O_each_has)": "Zn at 1.94 Å (3 O), In at 2.08 Å (5 O), In at 2.31 Å (6 O)", "film's_change": {"furthest_move": "In by 1.56 Å", "move_over_0.5_Å": "3 In, 12 O and 1 Zn", "bonds_broken": "14 In–O and 2 Zn–O", "bonds_made": "9 In–O and 4 Zn–O"}, "formation_energy_eV": {"r²SCAN": 1.27, "DD-PBE0": 1.76, "HISS": 2.03, "HSE06, relaxed": 1.21}, "notes": ["The fit picked this site.", "Here or in a minimum beside it the film itself has relaxed for good, for which 0.06 eV, from the search, was added to every method's energy."]}], "lowest_at_charge_0,_from_228_starts": [{"site": "O 134 (In2Zn)", "trapped_electrons": {"of_the_highest_filled_level": "In with 3 O has 21% (and gains 0.66 e), In with 5 O has 12% (and gains 0.35 e)", "closest_of_those_metals": "In–In at 2.81 Å, against 3.53 in the perfect film"}, "film's_change": {"furthest_move": "O by 1.34 Å", "move_over_0.5_Å": "5 O, 4 Zn and 3 In", "bonds_broken": "3 In–O and 2 Zn–O", "bonds_made": "4 In–O and 4 Zn–O"}, "atoms_within_3.5_Å_xyz": "In 1.35 0.15 0.28; In -0.42 -0.40 -1.83; O -2.19 0.35 -0.99; Zn 0.08 -2.69 0.58; O 1.83 -1.94 0.80; O 1.44 0.21 2.43; O -0.58 2.85 -0.35; O -1.12 -1.89 1.94; O -0.67 -2.63 -1.22; Zn -0.45 -0.35 3.06; O 2.59 1.63 -0.57; O 0.16 1.68 -2.84", "formation_energy_eV": {"r²SCAN": 2.11, "HSE06": 2.05, "DD-PBE0": 2.06, "HISS": 2.67, "HSE06, relaxed": 2.01}, "notes": ["Here, in r²SCAN, the highest filled level lies over the conduction edge or within 0.3 eV of it, so in a larger cell the band may take its electrons."]}, {"site": "O 134 (In2Zn)", "trapped_electrons": {"of_the_highest_filled_level": "In with 3 O has 21% (and gains 0.64 e), In with 5 O has 11% (and gains 0.33 e)", "closest_of_those_metals": "In–In at 2.84 Å, against 3.53 in the perfect film"}, "film's_change": {"furthest_move": "Zn by 0.81 Å", "move_over_0.5_Å": "1 Zn and 1 In", "bonds_broken": "1 In–O", "bonds_made": "1 In–O and 1 Zn–O"}, "atoms_within_3.5_Å_xyz": "In 1.36 0.14 0.31; In -0.51 -0.33 -1.78; O -2.24 0.47 -0.96; Zn 0.03 -2.71 0.47; O 1.79 -1.96 0.74; O -1.08 -1.83 1.89; O 1.46 0.18 2.45; O 2.54 1.62 -0.62; O -0.75 -2.69 -1.31; Zn -0.43 -0.32 3.04; O -0.63 3.02 -0.39; O 1.40 -0.93 -2.83; O 0.07 1.77 -2.80; O -1.39 1.39 2.89", "formation_energy_eV": {"r²SCAN": 2.34, "HSE06": 2.28, "DD-PBE0": 2.3, "HISS": 2.87, "HSE06, relaxed": 2.25}, "notes": ["Here, in r²SCAN, the highest filled level lies over the conduction edge or within 0.3 eV of it, so in a larger cell the band may take its electrons.", "Here or in a minimum beside it the film itself has relaxed for good, for which 0.13 eV, from the search, was added to every method's energy."]}, {"site": "O 127 (In3Zn)", "trapped_electrons": {"of_the_highest_filled_level": "In with 4 O has 16% (and gains 0.54 e), In with 3 O has 15% (and gains 0.57 e)", "closest_of_those_metals": "In–In at 2.73 Å, against 3.23 in the perfect film"}, "film's_change": {"furthest_move": "O by 0.72 Å", "move_over_0.5_Å": "2 O, 1 In and 1 Zn", "bonds_broken": "1 In–O", "bonds_made": "1 In–O and 1 Zn–O"}, "atoms_within_3.5_Å_xyz": "In 0.75 1.51 -0.66; In -0.45 -0.69 -1.76; Zn -1.38 -0.80 1.60; O 0.31 -1.94 1.57; O 2.46 1.00 0.41; In 2.13 -0.73 1.58; O -2.61 0.82 1.07; O -0.28 3.03 0.36; O -2.59 -0.53 -1.77; O 1.27 -1.93 -2.42; O -2.72 -1.91 0.71; O -1.04 -2.86 -1.63", "formation_energy_eV": {"r²SCAN": 2.84, "HSE06": 2.5, "DD-PBE0": 2.5, "HISS": 2.73, "HSE06, relaxed": 2.49}}, {"site": "O 73 (In2Zn)", "trapped_electrons": {"of_the_highest_filled_level": "In with 3 O has 18% (and gains 0.71 e), Zn with 3 O has 14% (and gains 0.40 e)", "closest_of_those_metals": "In–Zn at 2.70 Å, against 3.61 in the perfect film"}, "film's_change": {"furthest_move": "In by 0.61 Å", "move_over_0.5_Å": "1 In"}, "formation_energy_eV": {"r²SCAN": 2.85, "HSE06": 2.63, "DD-PBE0": 2.64, "HISS": 3.04, "HSE06, relaxed": 2.63}}], "level_(+2/0)_from_the_conduction_edge_eV": {"r²SCAN": 0.51, "HSE06": 0.44, "DD-PBE0": 0.15, "HISS": 0.32, "HSE06, relaxed": 0.4}, "methods_agree_on_its_sign": true, "notes": ["In the search, the defect was undone at 81 minima of charge +2, and gains of up to 0.57 eV were added back at 101 of all 564.", "Of the minima that the fit picked, 2 were converged and kept; 1 was passed over for a likely gain of the film's, which wasn't added back."], "run_times": ["rough r²SCAN relaxations of a search, in our DFT code, 116 runs (167 to 168 atoms): 55 to 2,083 s each on 4 vCPUs (AMD EPYC, Intel Xeon).", "relaxations with a learned potential, and not DFT, 2 runs (167 atoms): 91 to 94 s each on one shared H100.", "anneals by molecular dynamics, and relaxations with a learned potential, and not DFT, 2 runs (167 atoms): 365 to 380 s each on one shared H100.", "r²SCAN single points at the search's sites, with the search for lower states, in our DFT code, 4 runs (167 atoms): 86 to 93 s each on one H100.", "r²SCAN single points at the search's sites, with the search for lower states, in our DFT code, 3 runs (167 atoms): 1,081 to 4,262 s each on 8 vCPUs (Intel Xeon).", "r²SCAN relaxation and single point, in our DFT code, 20 runs (167 to 168 atoms): 163 to 866 s each on 8 vCPUs (AMD EPYC, Intel Xeon).", "single points in HSE06, DD-PBE0, HISS, with the search for lower states, in our DFT code, 32 runs (167 atoms): 38 to 83 s each on one H100.", "HSE06 relaxation and single point, in our DFT code, 19 runs (167 atoms): 21 to 35 s each on one H100.", "single points in HSE06, DD-PBE0, HISS, with the search for lower states, in our DFT code (168 atoms): 38 s on one H200.", "HSE06 relaxation and single point, in our DFT code (168 atoms): 24 s on one H200.", "single points in r²SCAN, HSE06, DD-PBE0, HISS, with the search for lower states, in our DFT code (168 atoms): 136 s on one H200.", "single points in HSE06, with the search for lower states, in our DFT code (168 atoms): 44 s on one H200.", "the whole cell's rough r²SCAN force constants, by finite differences, in our DFT code, 24 runs (167 atoms): 131 to 229 s each on one H100.", "r²SCAN saddle search and single point, in our DFT code, 13 runs (167 atoms): 195 to 500 s each on 8 vCPUs (AMD EPYC, Intel Xeon).", "HSE06 saddle search and single point, in our DFT code, 13 runs (167 atoms): 28 to 58 s each on one H100.", "the molecule O₂ in each method, in our DFT code (2 atoms): 246 s on 8 vCPUs (AMD EPYC)."]}